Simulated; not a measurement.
{"series": "Permittivity and gap: rutile TiO₂ with 2 Mg for Ti in 12 formula units, made neutral, in the lowest arrangement found, stress-free", "what_changes": "what makes it neutral", "about": "These values are gathered from the members' own records, and the series may have further members that aren't given here. A pair of members is compared in the methods that have both. The methods disagree on it if two put it in opposite orders, each by more than any stated margin, and it's otherwise too close to tell if one is within that margin. Signs are counted likewise. A percentage is null where the mean size is within the margin. Agreement between methods doesn't show that they're right.", "quantities": [{"quantity": "1000 over the mean static permittivity", "methods_and_checks": ["DFT in VASP at 0 K, in small ordered cells, from structures that the learned potential PET-MAD proposed. Each functional has its own relaxations. A ferroelectric cell's permittivity is that of one frozen domain. So a dopant or strain that makes it more polar can lower it here, and yet raise it at room temperature, by bringing the Curie point nearer. No such permittivity has a check against measurements. Of the checks against measurements that bear on such cells, r²SCAN+rVV10 passed 1 and missed 3, as the members' records say. It missed the check of changes with doping and alloying. A doped cell is one arrangement in one shape of cell, either of which can decide the sign of a change. Undoped rutile TiO₂ is much too soft here. Its permittivity in r²SCAN+rVV10 is about 270 along a and 440 along c, against a measured 90 and 167 at room temperature, and 115 and 251 at 4 K (Samara and Peercy). So it probably turns polar too readily with strain or dopants. In PBEsol even the stress-free crystal distorts, by its vibration at (½, ½, ¼), which the real one doesn't."], "members": [{"member": "4 Sb for Ti", "note": "As the cell repeats, its added Sb and Mg atoms form endless sheets of sites under 4.7 Å apart.", "r²SCAN+rVV10": 34.5, "PBEsol": 27.2, "LDA": 34.5}, {"member": "4 Ta for Ti", "note": "As the cell repeats, its added Mg and Ta atoms form an endless network of sites under 4.7 Å apart.", "r²SCAN+rVV10": 8.6, "PBEsol": 5.2}], "agreement": {"margin": 0.4, "all methods": {"on_each_member's_sign": {"agree": 2, "disagree": 0}, "on_each_pair's_order": {"agree": 1, "disagree": 0}}, "PBEsol against r²SCAN+rVV10": {"on_each_member's_sign": {"agree": 2, "disagree": 0}, "on_each_pair's_order": {"agree": 1, "disagree": 0}, "mean_difference": -5.35, "mean_absolute_difference_as_percent_of_the_mean_size": 24.8, "mean_absolute_difference_in_changes_between_members_as_percent_of_their_mean_size": 15.1}}}, {"quantity": "the permittivity between fields of ±1 MV/cm along the most polarisable axis", "methods_and_checks": ["DFT in VASP at 0 K, in small ordered cells, from structures that the learned potential PET-MAD proposed. Each functional has its own relaxations. Of the checks against measurements that bear on such cells, r²SCAN+rVV10 passed none and missed 1, as the members' records say. A doped cell is one arrangement in one shape of cell, either of which can decide the sign of a change."], "members": [{"member": "4 Sb for Ti", "note": "As the cell repeats, its added Sb and Mg atoms form endless sheets of sites under 4.7 Å apart.", "r²SCAN+rVV10": 32.8, "PBEsol": 41.6, "LDA": 32.6}, {"member": "4 Ta for Ti", "note": "As the cell repeats, its added Mg and Ta atoms form an endless network of sites under 4.7 Å apart.", "r²SCAN+rVV10": 108.0, "PBEsol": 134.0}], "agreement": {"margin": 3.2, "all methods": {"on_each_member's_sign": {"agree": 2, "disagree": 0}, "on_each_pair's_order": {"agree": 1, "disagree": 0}}, "PBEsol against r²SCAN+rVV10": {"on_each_member's_sign": {"agree": 2, "disagree": 0}, "on_each_pair's_order": {"agree": 1, "disagree": 0}, "mean_difference": 17.4, "mean_absolute_difference_as_percent_of_the_mean_size": 24.7, "mean_absolute_difference_in_changes_between_members_as_percent_of_their_mean_size": 22.9}}}, {"quantity": "the gap, in eV", "methods_and_checks": ["DFT in VASP at 0 K, in small ordered cells, from structures that the learned potential PET-MAD proposed. Each functional has its own relaxations, but for the hybrids and any G₀W₀, which are on the r²SCAN+rVV10 structures. Of the checks against measurements that bear on such cells, HSE06 passed 1 and missed none, as the members' records say. A doped cell is one arrangement in one shape of cell, either of which can decide the sign of a change."], "members": [{"member": "4 Sb for Ti", "note": "As the cell repeats, its added Sb and Mg atoms form endless sheets of sites under 4.7 Å apart.", "r²SCAN+rVV10": 2.5, "PBEsol": 2.0, "LDA": 1.99, "HSE06": 3.79, "dielectric-dependent hybrid": 3.88}, {"member": "4 Ta for Ti", "note": "As the cell repeats, its added Mg and Ta atoms form an endless network of sites under 4.7 Å apart.", "r²SCAN+rVV10": 2.55, "PBEsol": 2.15, "LDA": 2.15, "HSE06": 3.78, "dielectric-dependent hybrid": 3.65}], "agreement": {"margin": 0.02, "all methods": {"on_each_member's_sign": {"agree": 2, "disagree": 0}, "on_each_pair's_order": {"agree": 0, "disagree": 1}}, "PBEsol against r²SCAN+rVV10": {"on_each_member's_sign": {"agree": 2, "disagree": 0}, "on_each_pair's_order": {"agree": 1, "disagree": 0}, "mean_difference": -0.45, "mean_absolute_difference_as_percent_of_the_mean_size": 17.8, "mean_absolute_difference_in_changes_between_members_as_percent_of_their_mean_size": 200.0}, "LDA against r²SCAN+rVV10": {"on_each_member's_sign": {"agree": 2, "disagree": 0}, "on_each_pair's_order": {"agree": 1, "disagree": 0}, "mean_difference": -0.455, "mean_absolute_difference_as_percent_of_the_mean_size": 18.0, "mean_absolute_difference_in_changes_between_members_as_percent_of_their_mean_size": 220.0}, "HSE06 against r²SCAN+rVV10": {"on_each_member's_sign": {"agree": 2, "disagree": 0}, "on_each_pair's_order": {"agree": 0, "disagree": 0, "too_close_to_tell": 1}, "mean_difference": 1.26, "mean_absolute_difference_as_percent_of_the_mean_size": 49.9, "mean_absolute_difference_in_changes_between_members_as_percent_of_their_mean_size": 120.0}, "dielectric-dependent hybrid against r²SCAN+rVV10": {"on_each_member's_sign": {"agree": 2, "disagree": 0}, "on_each_pair's_order": {"agree": 0, "disagree": 1}, "mean_difference": 1.24, "mean_absolute_difference_as_percent_of_the_mean_size": 49.1, "mean_absolute_difference_in_changes_between_members_as_percent_of_their_mean_size": 560.0}}}]}